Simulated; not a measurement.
{"material": "amorphous Al₆₁Si₃₉ oxide", "family": "silicate, aluminate and oxynitride glasses", "design": {"Al": 61, "Mg": 0, "Sr": 0, "La": 0, "Y": 0, "Sc": 0, "Ta": 0, "Ti": 0, "nitrogen": 0}, "nominal_atomic_percent": {"Al": 22.64, "Si": 14.47, "O": 62.89}, "method": "A learned potential (a NEP fitted to r²SCAN) cooled 16 melts of about 399 atoms from 3590 K at 7 K/ps in LAMMPS. Anions were kept from pairing in the melts, and any percentage of N in the name is of the anions. The densities and neighbours are the potential's, at 300 K, over the 16 that stayed amorphous. The mean coordination counts the anions around a cation, which lie within 2.4 Å of Al and 2.1 Å of Si. The neighbours are counted in the same way. The rest are means over small cells, which the potential quenched faster. r²SCAN in the DFT code relaxed the atoms without spin, in a cell whose volume the potential had set, and HSE06 was run on the result. A gap lies between a cell's highest filled and lowest empty levels at Γ, so tail and defect states count. The formation energy is from the elements' crystals and O₂ and N₂ molecules, with no correction. The quench is many orders of magnitude faster than any real melt's, and the glass has no hydrogen or pores, so a deposited film may be denser or lighter. This composition may crystallise or unmix when it is really melted.", "check_against_measurements": {"summary": "This method's density was compared with 56 measurements on bulk silicate, aluminate and oxynitride glasses, of which 23 were new after the potential's last refit. It was 4% low on average and 11% low at worst, in the only glass with Ta, and a change between two glasses was off by 3.7% (root mean square). Only one glass had Ti, and every one with nitrogen also had Mg, Sr, Sc, Y or La. The number density is the same quantity over the known mean mass, so it has the same errors. No deposited film was compared, and nor was any gap, formation energy or coordination number.", "properties": {"density": {"bar": "met", "least_change_taken_as_resolved": "8%"}, "number density": {"bar": "met", "least_change_taken_as_resolved": "8%"}}}, "density_g_per_cm3": {"mean": 2.61, "standard_error": 0.011}, "atoms_per_nm3": {"mean": 77.68, "standard_error": 0.336}, "mean_coordination": {"mean": 4.231, "standard_error": 0.012}, "formation_energy_ev_per_atom": {"mean": -3.021, "standard_error": 0.004}, "r2scan_gap_ev": {"mean": 4.528, "standard_error": 0.131}, "hse06_gap_ev": {"mean": 5.639, "standard_error": 0.134}, "each_glass_density_g_per_cm3": [2.678, 2.658, 2.626, 2.53, 2.608, 2.637, 2.618, 2.582, 2.638, 2.559, 2.642, 2.602, 2.624, 2.556, 2.663, 2.539], "neighbours": {"Al": {"O": {"number": 4.371, "distance_angstrom": 1.819}}, "Si": {"O": {"number": 4.012, "distance_angstrom": 1.632}}}, "small_cells": {"asked": 6, "relaxed": 6, "with_hse06": 6, "whose_relaxation_ended_early": 0, "with_crystalline_order": 0}, "run_times": ["a learned potential's quench at 7 K/ps in LAMMPS, 4 melts to a run, 4 runs (399 to 404 atoms): 2,974 to 3,330 s each on 4 vCPUs (Intel Xeon).", "a learned potential's quench of 6 small cells in LAMMPS (81 atoms): 166 s on 4 vCPUs (Intel Xeon).", "r²SCAN relaxation, 6 runs (78 to 81 atoms): 19 to 25 s each on 16 vCPUs (AMD EPYC).", "r²SCAN single point, 6 runs (78 to 81 atoms): 7 to 9 s each on 16 vCPUs (AMD EPYC).", "HSE06 single point, 6 runs (78 to 81 atoms): 13 to 23 s each on 16 vCPUs (AMD EPYC, Intel Xeon)."]}